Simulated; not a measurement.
{"formula": "Sc2Rh5InB2", "space_group": "P4/mbm", "property": "Bader charges", "method": {"name": "r²SCAN, with Bader's analysis of the density", "program": "our DFT code", "known_error": "In our tests on over 100 crystals, our DFT code's and VASP's mean charges of an element differed by 0.01 e in the median, and by about 0.3 e at most, in perchlorates, where our DFT code's match a calculation with all the electrons."}, "notes": ["Sites are numbered by element in the order of the structure's list, and are given only where an element's atoms differ by 0.05 e or more.", "A Bader charge is not an oxidation state: in a salt it's usually smaller, and in an alloy it also counts how the atoms share the space.", "Our own script averages the atoms' charges, and gives any maximum of the density on a bond between two like atoms of a non-metal or metalloid to those atoms.", "Electrons between the atoms, as in an electride, count as an atom's unless the density has a maximum there."], "structure": {"cell": {"a": 9.412, "c": 3.117}, "sites": [["Sc", "4g", 0.1746, 0.6746, 0], ["Rh", "2c", 0, 0.5, 0.5], ["Rh", "8j", 0.0716, 0.2241, 0.5], ["In", "2a", 0, 0, 0], ["B", "4g", 0.3773, 0.8773, 0]], "relaxed_in": "r²SCAN", "starting_structure": "a calculated one from the Alexandria database"}, "values": {"mean_charges_e": {"Sc": 1.66, "Rh": -0.72, "In": 0.46, "B": -0.1}, "charges_of_unlike_sites_e": {"Rh1": -0.58, "Rh2": -0.75}, "mean_basin_volumes_Å3": {"Sc": 10.1, "Rh": 17.5, "In": 15.4, "B": 7.6}}, "ground_state": {"method": "r²SCAN", "program": "our DFT code", "energy_above_hull_meV_per_atom": 0, "magnetic_order": "none"}, "run_times": {"this_property": ["Our DFT code, r²SCAN single point with Bader charges (20 atoms, 324 k-points): 18 s on 16 vCPUs (AMD EPYC)."]}}